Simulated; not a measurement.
{"formula": "CsInCl3", "space_group": "I4/m", "property": "relaxed structure and ground state", "method": {"name": "PBE+D3", "program": "dft", "in_general": "The crystal is relaxed with density functional theory in a plane-wave PAW code, using PBE+D3, with spin. That is PBE, a GGA functional, with the D3(BJ) correction for dispersion forces. DFT starts from a learned potential's guess (PET-MAD or PET-OMat) where that lies near the starting structure, and from the starting structure too where the guess goes far. A few collinear magnetic orders are tried wherever a moment survives, and the relaxation keeps the starting symmetry unless such an order lowers it. All this is at 0 K, for perfectly ordered crystals, without zero-point energy, spin–orbit coupling or a Hubbard U."}, "values": {"volume_Å3_per_atom": 32.17, "density_g_per_cm3": 3.66, "formation_energy_eV_per_atom": -1.612, "band_gap_eV": 1.85, "least_direct_gap_eV": 1.96, "magnetic_order": "none"}, "structure": {"cell": {"a": 17.044, "c": 11.073}, "sites": [["Cs", "4d", 0, 0.5, 0.25], ["Cs", "16i", 0.1084, 0.2118, 0.2201], ["In", "2a", 0, 0, 0], ["In", "2b", 0, 0, 0.5], ["In", "8h", 0.093, 0.6938, 0], ["In", "8h", 0.2457, 0.4167, 0], ["Cl", "4e", 0, 0, 0.2706], ["Cl", "8h", 0.0493, 0.8368, 0], ["Cl", "8h", 0.0492, 0.3509, 0], ["Cl", "8h", 0.1372, 0.5533, 0], ["Cl", "8h", 0.236, 0.7409, 0], ["Cl", "8h", 0.3638, 0.563, 0], ["Cl", "16i", 0.0944, 0.6994, 0.2331]], "relaxed_in": "PBE+D3", "starting_structure": "a calculated one from the Open Quantum Materials Database", "before_relaxation": {"space_group": "I4/m", "cell": {"a": 17.144, "c": 11.125}, "sites": [["Cs", "4d", 0, 0.5, 0.25], ["Cs", "16i", 0.1081, 0.2121, 0.2206], ["In", "2a", 0, 0, 0], ["In", "2b", 0, 0, 0.5], ["In", "8h", 0.0928, 0.6943, 0], ["In", "8h", 0.244, 0.4163, 0], ["Cl", "4e", 0, 0, 0.2711], ["Cl", "8h", 0.0482, 0.8363, 0], ["Cl", "8h", 0.0486, 0.351, 0], ["Cl", "8h", 0.1374, 0.5544, 0], ["Cl", "8h", 0.2351, 0.7421, 0], ["Cl", "8h", 0.3642, 0.5626, 0], ["Cl", "16i", 0.0942, 0.6995, 0.2325]]}}, "notes_on_the_results": {"notes": ["Relaxed CsInCl₃: space group I4/m, 50 atoms in the primitive cell, 32.17 Å³ per atom, 3.66 g/cm³", "Neighbours: Cs1 has 12 Cl (4 at 3.74, 4 at 3.77 and 4 at 3.85 Å) [CsCl₁₂ cuboctahedron]. Cs2 has 11 Cl at 3.44 to 4.14 Å. In1 has 6 Cl (4 at 2.91 and 2 at 3.00 Å) [InCl₆ octahedron]. In2 and In3 have 6 Cl at 2.51 to 2.58 Å [InCl₆ octahedron]. In4 has 7 Cl at 2.97 to 3.53 Å [distorted InCl₇ pentagonal bipyramid]. Cl1, Cl2, Cl4 and Cl7 have 2 In (1 at 2.51 to 2.58 and 1 at 2.91 to 3.06 Å) (159 to 180° apart) and 4 Cs at 3.69 to 4.14 Å. Cl3 has 2 In at 2.54 and 3.53 Å and 4 Cs (2 at 3.55 and 2 at 3.85 Å). Cl5 has 2 In at 2.57 and 3.09 Å (166° apart) and 4 Cs (2 at 3.57 and 2 at 3.94 Å). Cl6 has 3 In (1 at 2.56, 1 at 3.20 and 1 at 3.38 Å) and 2 Cs at 3.44 Å.", "Formation energy: −1.612 eV per atom, from bcc Cs (space group Im-3m), fcc In (space group Fm-3m, not its usual form) and Cl₂ molecules.", "Magnetism: no moments survive from a start with parallel spins.", "Band gap (PBE+D3): 1.85 eV, indirect, from the zone-boundary point k = (0.5, 0.5, 0) to the zone-boundary point k = (0.5, 0, 0.5). The least direct gap is 1.96 eV, at the zone-boundary point k = (0.5, 0, 0.5). Here k is in the reciprocal axes of the conventional cell."]}, "run_times": {"this_calculation": ["The learned potential PET-MAD, first guess at the structure, which DFT may not use (50 atoms): 18 s on 4 vCPUs (AMD EPYC).", "PBE+D3 single point (50 atoms, 2×2×2 k-mesh, spin-polarised): 17 s on 16 vCPUs (AMD EPYC).", "PBE+D3 relaxation, 2 runs (50 atoms): 21 s (2×2×2 k-mesh, 8 steps) and 23 s (45 k-points, 2 steps) on 16 vCPUs (AMD EPYC).", "PBE+D3 single point with band energies, 2 runs (50 atoms, 2×2×2 k-mesh): 30 s (bands at 34 k-points) and 54 s (bands at 39 k-points) on 16 vCPUs (AMD EPYC).", "s-dftd3, D3 dispersion energies at several volumes (50 atoms): 1 s on 4 vCPUs (AMD EPYC).", "Together these used 40 vCPU-minutes."]}}